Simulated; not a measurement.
{"material": "amorphous Fe₇₀B₂₂Nb₈", "nominal_atomic_percent": {"B": 22.0, "Fe": 70.0, "Nb": 8.0}, "how_its_cells_were_made": "The learned potential PET-OMat-S 1.0 cooled 4 melts of about 100 atoms (starting temperature 2800 to 3200 K) at 78 to 89 K/ps, with its pressure corrected to DFT's, to 45% of their starting temperature, and then to 300 K in a few ps. VASP, in r²SCAN at one k-point, with collinear spin from a ferromagnetic start, then relaxed each glass's atoms and volume at 0 K. So fast a quench leaves more disorder than a real glass has, and the composition may really crystallise or unmix.", "cell": "Number 1 of 3. One cell's values scatter about the glass's.", "atoms_in_the_cell": {"B": 22, "Fe": 70, "Nb": 8}, "structure": {"method": "A learned potential's quench, relaxed in r²SCAN by VASP.", "cubic_cell_side_angstrom": 10.306, "positions_angstrom": {"B": [[6.67, 6.02, 7.38], [0.98, 7.61, 8.87], [1.72, 3.01, 1.99], [8.88, 2.52, 5.93], [6.97, 2.08, 2.21], [9.47, 5.54, 6.99], [9.29, 6.4, 3.99], [5.6, 6.68, 3.95], [4.08, 10.12, 9.24], [7.21, 7.44, 0.23], [5.88, 9.9, 6.12], [0.47, 2.61, 0.86], [4.49, 0.58, 3.77], [5.74, 2.83, 6.95], [2.38, 6.05, 3.73], [9.65, 9.73, 6.87], [6.3, 9.2, 7.69], [1.19, 1.1, 4.6], [8.37, 1.05, 2.01], [4.12, 9.49, 0.53], [7.64, 3.84, 9.91], [4.04, 6.44, 1.04]], "Fe": [[2.76, 1.65, 3.36], [4.35, 4.7, 10.27], [2.35, 2.51, 6.02], [2.88, 0.02, 5.27], [8.67, 3.06, 1.35], [3.83, 2.82, 7.85], [9.16, 9.62, 3.05], [0.26, 5.66, 8.69], [9.23, 7.96, 9.88], [4.64, 4.97, 3.05], [3.71, 3.09, 1.62], [3.41, 9.62, 2.61], [2.53, 8.81, 9.22], [7.33, 1.14, 6.65], [5.22, 0.82, 1.69], [8.46, 5.44, 0.58], [1.25, 2.14, 8.8], [0.41, 9.81, 8.82], [5.65, 8.55, 1.83], [7.4, 7.58, 8.36], [7.3, 7.82, 3.86], [6.04, 9.67, 9.81], [4.81, 1.34, 5.69], [2.53, 3.98, 3.86], [0.8, 7.28, 3.01], [0.82, 0.88, 6.61], [2.94, 6.98, 7.32], [2.42, 5.37, 1.76], [0.13, 3.6, 7.09], [3.82, 6.05, 5.28], [6.59, 5.59, 9.46], [6.2, 5.24, 5.48], [7.8, 9.47, 1.08], [2.8, 0.63, 7.89], [9.71, 0.81, 0.31], [9.72, 3.55, 9.59], [8.99, 4.49, 5.17], [0.5, 6.47, 0.65], [5.86, 3.24, 8.94], [8.52, 2.43, 3.71], [7.81, 9.04, 6.05], [4.79, 5.19, 7.63], [3.86, 7.24, 2.95], [4.1, 9.14, 7.12], [2.56, 6.21, 9.59], [4.35, 1.85, 10.0], [6.15, 3.69, 1.13], [5.74, 7.52, 6.34], [9.68, 7.68, 7.46], [5.27, 2.63, 3.39], [0.47, 9.05, 1.09], [8.17, 6.58, 5.84], [1.2, 9.67, 3.51], [9.37, 0.6, 5.08], [2.64, 7.97, 1.07], [8.78, 7.29, 2.03], [2.35, 4.6, 7.57], [4.33, 3.74, 5.53], [0.22, 1.51, 2.66], [6.06, 6.27, 1.53], [1.44, 8.82, 6.83], [4.92, 8.86, 4.53], [9.92, 8.27, 5.01], [8.2, 9.82, 8.5], [5.44, 0.84, 8.0], [1.89, 3.9, 10.27], [9.3, 1.55, 7.92], [2.48, 7.99, 4.84], [0.4, 2.93, 4.73], [6.82, 2.98, 5.19]], "Nb": [[7.79, 3.99, 7.53], [6.82, 0.3, 3.86], [10.3, 4.62, 2.58], [2.24, 0.77, 0.65], [7.29, 1.55, 10.04], [0.88, 5.82, 5.48], [7.45, 5.0, 3.24], [4.82, 7.52, 9.38]]}}, "density": {"method": "The volume that VASP's r²SCAN gave after the learned potential's quench.", "known_error": "Against 31 measured amorphous metals it was 3% high on average, and its root-mean-square error in a change was 9%.", "g_per_cm3": 7.42}}